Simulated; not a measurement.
{"formula": "YSc5", "space_group": "Cm", "property": "electric field gradients and quadrupole couplings", "method": {"name": "r²SCAN", "program": "dft", "known_error": "In our tests on 74 crystals, none a known magnet or with a U, 83 quadrupole couplings lay typically 10% from the measured ones, but small ones can be far off, and in four salts with nearly degenerate d orbitals Fe's Mössbauer splittings were mostly 1.6 to 3 times too large."}, "notes": ["The gradients are for atoms at rest. Vzz is the tensor's principal value of largest size. A coupling is the size of eQVzz/h, for the isotope's tabulated quadrupole moment Q (Stone, IAEA, INDC(NDS)-0833, 2021). A site's number counts its element's sites in the structure's order.", "The gradients are those of the magnetic state, whose order, uneven filling of the orbitals or slight distortion can give a site a gradient or an asymmetry that the structure's symmetry forbids. Where it makes a site's atoms differ, the largest is given. An NQR line leaves out the hyperfine field of that order, which would split it.", "The remaining notes are on the crystal's structure and ground state.", "r²SCAN can give a metal moments that are too large, or that the real one lacks, and can choose the wrong order."], "caution": "Some of these results are doubtful; see the notes after them.", "values": {"sites": {"Y": {"Vzz_1e21_V_per_m2": 1.63, "asymmetry": 0.17}, "Sc1": {"Vzz_1e21_V_per_m2": -0.2, "asymmetry": 0.99, "isotope": "45Sc", "quadrupole_coupling_size_MHz": 1.06, "highest_NQR_line_MHz": 0.203}, "Sc2": {"Vzz_1e21_V_per_m2": 0.17, "asymmetry": 0.77, "Vzz_axis": "at 16° to its shortest bond (to Sc)", "isotope": "45Sc", "quadrupole_coupling_size_MHz": 0.882, "highest_NQR_line_MHz": 0.177}, "Sc3": {"Vzz_1e21_V_per_m2": 0.17, "asymmetry": 0.34, "Vzz_axis": "towards a neighbouring Sc", "isotope": "45Sc", "quadrupole_coupling_size_MHz": 0.905, "highest_NQR_line_MHz": 0.192}, "Sc4": {"Vzz_1e21_V_per_m2": 0.12, "asymmetry": 0.51, "Vzz_axis": "at 47° to its shortest bond (to Sc)", "isotope": "45Sc", "quadrupole_coupling_size_MHz": 0.657, "highest_NQR_line_MHz": 0.137}, "Sc5": {"Vzz_1e21_V_per_m2": 0.52, "asymmetry": 0.42, "Vzz_axis": "along a (towards a neighbouring Y)", "isotope": "45Sc", "quadrupole_coupling_size_MHz": 2.76, "highest_NQR_line_MHz": 0.58}}}, "structure": {"cell": {"a": 12.309, "b": 3.357, "c": 7.935, "beta": 105.12}, "sites": [["Y", "2a", 0, 0, 0], ["Sc", "2a", 0.0523, 0, 0.604], ["Sc", "2a", 0.3282, 0, 0.6571], ["Sc", "2a", 0.3832, 0, 0.2801], ["Sc", "2a", 0.6667, 0, 0.3363], ["Sc", "2a", 0.7236, 0, 0.9374]], "relaxed_in": "r²SCAN", "starting_structure": "a calculated one from the Alexandria database"}, "ground_state": {"method": "r²SCAN", "program": "dft", "energy_above_hull_meV_per_atom": 28, "magnetic_order": "ferromagnetic", "kind_of_order_is_decided_in_this_method": false}, "notes_on_the_results": {"notes": ["At Y, a coarser mesh of k-points may change the gradient by up to a quarter, or by 0.04 × 10²¹ V/m² where it is small.", "Where the asymmetry is near 1, Vzz's sign and axis say little.", "The remaining notes are on the crystal's structure and ground state.", "The magnetic order is undecided, since the lowest states are too close to rank with confidence."]}, "run_times": {"this_property": ["r²SCAN single point with electric field gradients, 2 runs (6 atoms, spin-polarised): 76 s (1,152 k-points) and 2.8 min (2,880 k-points) on 16 vCPUs (AMD EPYC)."]}}